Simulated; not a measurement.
{"formula": "LaBiO2Se", "space_group": "P2_1/m", "property": "refractive index and optical absorption", "method": {"name": "r²SCAN with spin–orbit coupling, by independent particles, with the shift that would give HSE06's gap without the coupling, and without excitons, local fields or phonons", "program": "dft", "known_error": "In our tests it missed 15 measured gaps of compounds of Tl, Pb or Bi by 0.4 eV on average, mostly too low, and eight refractive indices were 4% too high."}, "notes": ["Each transition is smeared by 0.1 eV, which limits how well an onset is placed.", "r²SCAN misplaces the f levels of La, so the transitions from or to them are unreliable.", "The remaining notes are on the crystal's structure and ground state.", "Without spin–orbit coupling, the gap in r²SCAN of a compound of Pb, Bi or Po can be far wider than the real one, as it is in PbTe and Bi₂Te₃.", "With spin–orbit coupling a gap in r²SCAN is usually too narrow, so it needn't be nearer the real one than the gap without."], "values": {"refractive_index_at_long_wavelengths": 2.58, "electronic_permittivity": 6.67, "refractive_index_at_589_nm": 2.82, "refractive_index_at_589_nm_by_polarisation": {"along a": 2.77, "along b": 2.78, "perpendicular to the ab plane": 2.91}, "birefringence_at_long_wavelengths": 0.109, "birefringence_at_589_nm": 0.134, "abbe_number": 7.2, "onset_of_direct_absorption_at_1_per_μm_eV": 2.88, "onset_above_band_gap_eV": 0.18, "onset_of_direct_absorption_at_10_per_μm_eV": 3.05, "direct_absorption_at_589_nm_per_μm": 0, "efficiency_of_an_ideal_solar_cell_0.5_μm_thick_by_direct_absorption_percent": 5.7}, "structure": {"cell": {"a": 6.844, "b": 4.105, "c": 7.88, "beta": 106.61}, "sites": [["La", "2e", 0.1889, 0.25, 0.4151], ["Bi", "2e", 0.1869, 0.25, 0.9308], ["O", "2e", 0.0071, 0.25, 0.6341], ["O", "2e", 0.9786, 0.25, 0.1107], ["Se", "2e", 0.5573, 0.25, 0.753]], "relaxed_in": "r²SCAN", "starting_structure": "a calculated one from the Alexandria database"}, "ground_state": {"method": "r²SCAN", "program": "dft", "energy_above_hull_meV_per_atom": 48, "magnetic_order": "none"}, "notes_on_the_results": {"notes": ["Every transition is moved up by 0.49 eV, which without the coupling would make the least direct gap 3.37 eV, as in HSE06. The coupling narrows r²SCAN's least direct gap by 0.53 eV, to 2.35 eV, which the shift makes 2.84 eV. It narrows r²SCAN's band gap by 0.39 eV, and the same change turns the 3.09 eV in HSE06 into 2.71 eV.", "Some polarisation reaches 1 per μm at 2.85 eV, and at 2.94 eV all of them do, a spread of 0.09 eV. The first polarisation lies along b and the last at 31° from a, 90° apart.", "Up to 10 eV, the mean ε₂, smoothed by 0.1 eV, has peaks of 8.3 at 3.8 eV and 8.1 at 5.3 eV.", "Sunlight (AM1.5G) offers 3.9 mA/cm² above the band gap of 2.71 eV, of which a film 500 nm thick on a mirror, with no reflection at its front, absorbs 2.6 by direct transitions. With only the radiative loss of a perfect absorber with that gap, a film's efficiency would be 5.7%.", "Without the coupling, by the same functional and shift, absorption would reach 1 per μm at 3.49 eV, which is 0.40 eV above its band gap of 3.09 eV; the spread between polarisations would be 0.17 eV; the index at 589 nm would be 2.68; the Abbe number would be 11.5; a film's efficiency would be 1.3%.", "The remaining notes are on the crystal's structure and ground state.", "The crystal lies 48 meV per atom above another structure of this formula, one from our own calculations in space group Cmcm."]}, "run_times": {"this_property": ["r²SCAN single point (10 atoms, 48 k-points): 9 s on 4 vCPUs (AMD EPYC).", "HSE06 single point with band energies (10 atoms, 50 k-points, bands at 13 k-points): 22 s on 16 vCPUs (AMD EPYC).", "r²SCAN+SOC single point with band energies (10 atoms, 48 k-points, with a search for the band edges over many further k-points): 12 s on 16 vCPUs (AMD EPYC).", "r²SCAN+SOC single point with independent-particle optics (10 atoms, 72 k-points, 1,944-point k-mesh for the optics, 238 bands): 8.4 min on 16 vCPUs (AMD EPYC).", "r²SCAN single point with independent-particle optics (10 atoms, 72 k-points, 1,944-point k-mesh for the optics, 119 bands): 61 s on 16 vCPUs (AMD EPYC).", "r²SCAN single point with independent-particle optics (10 atoms, 80 k-points, 119 bands, k·p interpolation between the k-points): 64 s on 4 vCPUs (AMD EPYC).", "Together these used 2.7 vCPU-hours."]}}